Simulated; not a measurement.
{"series": "Rh(acac)2* + H* → Rh(acac)* + Hacac* (Hacac is acetylacetone (enol), C5H8O2) (acac is acetylacetonate, C5H7O2), on the clean faces of conductors", "what_changes": "the face", "about": "These values are gathered from the members' own records, and the series may have further members that aren't given here. A pair of members is compared in the methods that have both. The methods disagree on it if two put it in opposite orders, each by more than any stated margin, and it's otherwise too close to tell if one is within that margin. Signs are counted likewise. A percentage is null where the mean size is within the margin. Agreement between methods doesn't show that they're right.", "quantities": [{"quantity": "the reaction's energy, in eV", "methods_and_checks": ["Plane-wave PAW DFT. rev-vdW-DF2 made the structures and vibrations, from starts that learned potentials proposed, and r²SCAN+rVV10, optB88-vdW and RPBE are single points on those structures. optB88-vdW is close kin to rev-vdW-DF2, so their agreement shows little, and RPBE has no dispersion, so it binds large fragments too weakly. A star marks what is adsorbed. Each fragment is alone in its cell on a clean face, where a film that grows is crowded and rough. Energies are electronic, with no zero-point energy unless they say so. Against 9 binding energies of H, O and small molecules on Ru, Rh and Ir, derived from measurements, the mean absolute error was 0.33 eV (29% of the mean size) in rev-vdW-DF2, 0.49 (43%) in r²SCAN+rVV10, 0.33 (29%) in optB88-vdW and 0.29 (25%) in RPBE. In rev-vdW-DF2, all of them were too strong. RPBE's error is mostly that of NH₃ and two alkanes, which it binds too weakly or not at all. In rev-vdW-DF2, 7 differences between them of over 0.2 eV (0.61 on average) were 25% off, and 100% had the right sign. So rev-vdW-DF2 missed our pass mark (0.2 eV and 25%, with differences under 50% off and 85% right in sign). Trends between faces are barely tested. No measured case had a halogen, a precursor or a large ligand, or was on Mo or a compound. In all 26 whole reactions that were checked against tabulated enthalpies (of metal halides, carbonyls and RuO₄), all four methods put the way from the gaseous precursor to the film too far uphill, by a mean 1.6 to 1.9 eV a molecule (47% to 57% of the mean size). Their spread doesn't show this error, and how it's shared among the steps is unknown."], "members": [{"member": "MnP-type RhSi(011)", "rev-vdW-DF2": -0.39, "r²SCAN+rVV10": -0.29, "optB88-vdW": -0.24, "RPBE": -0.12}, {"member": "Rh(100)", "rev-vdW-DF2": -0.21, "r²SCAN+rVV10": -0.07, "optB88-vdW": -0.09, "RPBE": -0.42}, {"member": "Rh(111)", "rev-vdW-DF2": 0.91, "r²SCAN+rVV10": 1.15, "optB88-vdW": 0.89, "RPBE": 0.31}, {"member": "Rh(211)", "rev-vdW-DF2": -0.05, "r²SCAN+rVV10": 0.0, "optB88-vdW": 0.0, "RPBE": -0.18}, {"member": "RhAl(110)", "rev-vdW-DF2": 0.54, "r²SCAN+rVV10": 0.58, "optB88-vdW": 0.64, "RPBE": 0.69}], "agreement": {"margin": 0.05, "all methods but RPBE": {"on_each_member's_sign": {"agree": 4, "disagree": 0, "too_close_to_tell": 1}, "on_each_pair's_order": {"agree": 10, "disagree": 0}}, "all methods": {"on_each_member's_sign": {"agree": 4, "disagree": 0, "too_close_to_tell": 1}, "on_each_pair's_order": {"agree": 7, "disagree": 3}}, "r²SCAN+rVV10 against rev-vdW-DF2": {"on_each_member's_sign": {"agree": 4, "disagree": 0, "too_close_to_tell": 1}, "on_each_pair's_order": {"agree": 10, "disagree": 0}, "mean_difference": 0.114, "mean_absolute_difference_as_percent_of_the_mean_size": 27.1, "mean_absolute_difference_in_changes_between_members_as_percent_of_their_mean_size": 14.6}, "optB88-vdW against rev-vdW-DF2": {"on_each_member's_sign": {"agree": 4, "disagree": 0, "too_close_to_tell": 1}, "on_each_pair's_order": {"agree": 10, "disagree": 0}, "mean_difference": 0.08, "mean_absolute_difference_as_percent_of_the_mean_size": 21.0, "mean_absolute_difference_in_changes_between_members_as_percent_of_their_mean_size": 12.2}, "RPBE against rev-vdW-DF2": {"on_each_member's_sign": {"agree": 4, "disagree": 0, "too_close_to_tell": 1}, "on_each_pair's_order": {"agree": 7, "disagree": 3}, "mean_difference": -0.104, "mean_absolute_difference_as_percent_of_the_mean_size": 64.8, "mean_absolute_difference_in_changes_between_members_as_percent_of_their_mean_size": 62.7}}}, {"quantity": "the barrier, as the rise from the reactants to the highest of them, the top and the products, in eV", "methods_and_checks": ["Plane-wave PAW DFT. rev-vdW-DF2 made the structures and vibrations, from starts that learned potentials proposed, and r²SCAN+rVV10, optB88-vdW and RPBE are single points on those structures. optB88-vdW is close kin to rev-vdW-DF2, so their agreement shows little, and RPBE has no dispersion, so it binds large fragments too weakly. A star marks what is adsorbed. Each fragment is alone in its cell on a clean face, where a film that grows is crowded and rough. Energies are electronic, with no zero-point energy unless they say so. Against 15 barriers of small molecules on Ru, Rh, Ir and NiAl, derived from measurements (three are those of functionals that match molecular beams, one of them RPBE), the mean absolute error was 0.41 eV (46% of the mean size) in rev-vdW-DF2, 0.50 (55%) in r²SCAN+rVV10, 0.35 (39%) in optB88-vdW and 0.16 (18%) in RPBE. On average rev-vdW-DF2 put the 7 from the gas 0.56 eV (77%) too low, the 5 splittings on the surface 0.29 eV (31%) too low and the 3 recombinations 0.28 eV (22%) too high. In rev-vdW-DF2, 29 differences between them of over 0.2 eV (0.87 on average) were 58% off, and 86% had the right sign. So rev-vdW-DF2 missed our pass mark (0.2 eV and 25%, with differences under 50% off and 85% right in sign). RPBE met it. Trends between faces are barely tested. No measured case had a halogen, a precursor or a large ligand, or was on Mo or a silicide. In all 26 whole reactions that were checked against tabulated enthalpies (of metal halides, carbonyls and RuO₄), all four methods put the way from the gaseous precursor to the film too far uphill, by a mean 1.6 to 1.9 eV a molecule (47% to 57% of the mean size). Their spread doesn't show this error, and how it's shared among the steps is unknown."], "members": [{"member": "MnP-type RhSi(011)", "r²SCAN+rVV10": 1.54, "optB88-vdW": 1.38, "RPBE": 1.48}, {"member": "Rh(100)", "rev-vdW-DF2": 1.07, "optB88-vdW": 1.14, "RPBE": 0.91}, {"member": "Rh(111)", "note": "On the lowest proposed path DFT couldn't converge this step's saddle, so the barrier is only an estimate, which may be too high or too low.", "rev-vdW-DF2": 1.64, "r²SCAN+rVV10": 1.96, "optB88-vdW": 1.56, "RPBE": 1.09}, {"member": "Rh(211)", "note": "On the lowest proposed path DFT couldn't converge this step's saddle, so the barrier is only an estimate, which may be too high or too low.", "r²SCAN+rVV10": 1.91, "optB88-vdW": 1.83, "RPBE": 1.77}, {"member": "RhAl(110)", "r²SCAN+rVV10": 1.98, "optB88-vdW": 2.23}]}]}